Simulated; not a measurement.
{"series": "The residual resistivity of amorphous Ru–Al", "what_changes": "the share of Al", "about": "These values are gathered from the members' own records, and the series may have further members that aren't given here. A pair of members is compared in the methods that have both. The methods disagree on it if two put it in opposite orders, each by more than any stated margin, and it's otherwise too close to tell if one is within that margin. Signs are counted likewise. A percentage is null where the mean size is within the margin. Agreement between methods doesn't show that they're right.", "quantities": [{"quantity": "the residual resistivity, in µΩ·cm", "methods_and_checks": ["The Kubo–Greenwood formula on plane-wave DFT in VASP, with our own extrapolation from an added scattering rate η to none, in three glasses of about 140 atoms that a learned potential quenched, with their atoms at rest after relaxations by a learned potential and then PBEsol. The cells' scatter leaves a value unsure by several per cent or more, in all the methods alike, so close members' order is unsure. We haven't tested the size of the glass's cell, or the speed of its quench. This method missed its lab check on glasses. r²SCAN (or PBEsol, for one with moments) was off by a factor of 1.5 on average, where our limit for passing is 1.35, against the measured resistivities of 14 amorphous alloys of transition metals with Si, Al or N. It was too low for 12 of them, and sevenfold too low for the richest in Si. It also put two of Ti with Si in the wrong order, among three pairs that differ only in composition. All were of two elements, only one had N, and none had Cu, Ru, Rh, Ir, B, C, O or two transition metals."], "members": [{"member": "20.0 at.% Al", "note": "A glass began to crystallise in its first quench, and was cooled again faster. A glass has some crystalline order, by its bonds' orientations or its Bragg peaks.", "r²SCAN": 124.0, "PBEsol": 120.0, "LDA": 119.0}, {"member": "35.0 at.% Al", "r²SCAN": 157.0, "PBEsol": 150.0, "LDA": 149.0}, {"member": "50.0 at.% Al", "note": "A glass has some crystalline order, by its bonds' orientations or its Bragg peaks.", "r²SCAN": 212.0, "PBEsol": 199.0, "LDA": 198.0}, {"member": "60.0 at.% Al", "note": "Above about 300 µΩ·cm, localisation and the functionals' too small gaps matter, so the true value may be far higher.", "r²SCAN": 354.0, "PBEsol": 316.0, "LDA": 311.0}, {"member": "65.0 at.% Al", "note": "Above about 300 µΩ·cm, localisation and the functionals' too small gaps matter, so the true value may be far higher. A glass has some crystalline order, by its bonds' orientations or its Bragg peaks.", "r²SCAN": 349.0, "PBEsol": 324.0, "LDA": 320.0}, {"member": "80.0 at.% Al", "r²SCAN": 224.0, "PBEsol": 212.0, "LDA": 211.0}], "agreement": {"margin": 10.0, "all methods": {"on_each_member's_sign": {"agree": 6, "disagree": 0}, "on_each_pair's_order": {"agree": 14, "disagree": 0, "too_close_to_tell": 1}}, "PBEsol against r²SCAN": {"on_each_member's_sign": {"agree": 6, "disagree": 0}, "on_each_pair's_order": {"agree": 14, "disagree": 0, "too_close_to_tell": 1}, "mean_difference": -16.5, "mean_absolute_difference_as_percent_of_the_mean_size": 7.0, "mean_absolute_difference_in_changes_between_members_as_percent_of_their_mean_size": 12.9}, "LDA against r²SCAN": {"on_each_member's_sign": {"agree": 6, "disagree": 0}, "on_each_pair's_order": {"agree": 14, "disagree": 0, "too_close_to_tell": 1}, "mean_difference": -18.7, "mean_absolute_difference_as_percent_of_the_mean_size": 7.9, "mean_absolute_difference_in_changes_between_members_as_percent_of_their_mean_size": 14.6}}}]}